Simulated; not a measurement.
{"series": "Capture at the levels of In_P in zinc-blende InP", "what_changes": "the charge", "about": "These values are gathered from the members' own records, and the series may have further members that aren't given here. A pair of members is compared in the methods that have both. The methods disagree on it if two put it in opposite orders, each by more than any stated margin, and it's otherwise too close to tell if one is within that margin. Signs are counted likewise. A percentage is null where the mean size is within the margin. Agreement between methods doesn't show that they're right.", "quantities": [{"quantity": "the level above the valence band, in eV", "methods_and_checks": ["DFT, in supercells of 120 to 224 sites, with the screened hybrid HSE06, r²SCAN with 1/ε∞ of exact exchange (DD-r²SCAN), the middle-range hybrid HISS and plain r²SCAN. Each has its own band edges and its own curves, along the line between the two charges' minima. A small v is a vacancy. HSE06's levels passed their lab check, missing 55 measured ones, mostly in Si, Ge and GaN, by 0.13 eV on average (10% of the gap), while HISS's and r²SCAN's failed it. HSE06's differences within a host missed by 0.14 eV, nearly their own mean size, its only three in oxides were about 0.4 eV too shallow, and no gate oxide or silicon nitride was checked."], "members": [{"member": "(+4/+3)", "note": "+3 is never the stable charge. Its own record has further notes. It's outside the gap in r²SCAN.", "HSE06": 0.34, "DD-r²SCAN": 0.29, "HISS": 0.47}, {"member": "(+2/+1)", "note": "Its own record has further notes. It's outside the gap in r²SCAN.", "DD-r²SCAN": 0.18, "HISS": 0.3, "r²SCAN": 0.0}, {"member": "(+1/0)", "DD-r²SCAN": 0.69, "HISS": 0.83, "r²SCAN": 0.45}, {"member": "(0/-1)", "DD-r²SCAN": 1.02, "HISS": 1.15, "r²SCAN": 0.78}, {"member": "(-1/-2)", "note": "It's outside the gap in r²SCAN.", "HSE06": 1.29, "DD-r²SCAN": 1.32, "HISS": 1.47, "r²SCAN": 1.07}]}, {"quantity": "the mean of the two charges' relaxation energies, in eV", "methods_and_checks": ["DFT, in supercells of 120 to 224 sites, with the screened hybrid HSE06, r²SCAN with 1/ε∞ of exact exchange (DD-r²SCAN), the middle-range hybrid HISS and plain r²SCAN. Each has its own band edges and its own curves, along the line between the two charges' minima. A small v is a vacancy. These missed their lab check: 20 in HSE06, mostly in GaN, were too large by 0.17 eV on average (53% of their mean), as an offset and not a factor, though changes within a host were good to 28%."], "members": [{"member": "(+4/+3)", "note": "+3 is never the stable charge. Its own record has further notes.", "HSE06": 0.5, "DD-r²SCAN": 0.54, "HISS": 0.57}, {"member": "(+2/+1)", "note": "Its own record has further notes. r²SCAN's rests on an extended curve.", "HSE06": 0.37, "DD-r²SCAN": 0.32, "HISS": 0.46}, {"member": "(+1/0)", "HSE06": 0.27, "HISS": 0.29, "r²SCAN": 0.23}, {"member": "(0/-1)"}, {"member": "(-1/-2)", "HISS": 0.27}]}, {"quantity": "the classical barrier to capturing an electron, in eV, where the level is in the gap and the curves give one under 2.5", "methods_and_checks": ["DFT, in supercells of 120 to 224 sites, with the screened hybrid HSE06, r²SCAN with 1/ε∞ of exact exchange (DD-r²SCAN), the middle-range hybrid HISS and plain r²SCAN. Each has its own band edges and its own curves, along the line between the two charges' minima. A small v is a vacancy. These missed their lab check: half of 16 in HSE06 were 0.12 to 2.3 eV where the measured activation energy is under 0.09, so a high one doesn't show that the real capture is slow."], "members": [{"member": "(+4/+3)", "note": "+3 is never the stable charge. Its own record has further notes. HSE06's, DD-r²SCAN's and HISS's rest on an extended curve."}, {"member": "(+2/+1)", "note": "Its own record has further notes. HSE06's, DD-r²SCAN's and HISS's rest on an extended curve."}, {"member": "(+1/0)", "note": "HSE06's, DD-r²SCAN's, HISS's and r²SCAN's rest on an extended curve."}, {"member": "(0/-1)", "note": "HSE06's, DD-r²SCAN's, HISS's and r²SCAN's rest on an extended curve.", "HSE06": 0.01, "DD-r²SCAN": 0.05, "HISS": 0.06, "r²SCAN": 0.0}, {"member": "(-1/-2)", "HSE06": 0.04, "DD-r²SCAN": 0.01, "HISS": 0.0}]}, {"quantity": "the classical barrier to capturing a hole, in eV, where the level is in the gap and the curves give one under 2.5", "methods_and_checks": ["DFT, in supercells of 120 to 224 sites, with the screened hybrid HSE06, r²SCAN with 1/ε∞ of exact exchange (DD-r²SCAN), the middle-range hybrid HISS and plain r²SCAN. Each has its own band edges and its own curves, along the line between the two charges' minima. A small v is a vacancy. These missed their lab check: half of 16 in HSE06 were 0.12 to 2.3 eV where the measured activation energy is under 0.09, so a high one doesn't show that the real capture is slow."], "members": [{"member": "(+4/+3)", "note": "+3 is never the stable charge. Its own record has further notes.", "HSE06": 0.02, "DD-r²SCAN": 0.04, "HISS": 0.01}, {"member": "(+2/+1)", "note": "Its own record has further notes.", "HSE06": 0.0, "DD-r²SCAN": 0.0, "HISS": 0.0}, {"member": "(+1/0)", "r²SCAN": 0.07}, {"member": "(0/-1)", "note": "HSE06's, DD-r²SCAN's, HISS's and r²SCAN's rest on an extended curve."}, {"member": "(-1/-2)", "note": "HSE06's, DD-r²SCAN's and HISS's rest on an extended curve."}]}]}